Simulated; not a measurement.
{"material": "amorphous SiO₂/largely crystalline HfO₂ with an oxide layer of 50% Cs and 50% Gd", "family": "dipole layers between amorphous silica and largely crystalline hafnia", "design": {"dopant": "Gd", "codopant": "Cs", "share": 50}, "added_cations_1e14_per_cm2": {"Cs": 3.63, "Gd": 3.63}, "method": "Learned potentials made this structure. NEP89 quenched the two films, and PET-MAD relaxed them, and then, with every mass set to 25 u, melted the middle of the stack at 5000 K, held it at 3200 K for 4.5 ps, cooled it to 1400 K in 9 ps and then to 100 K, and relaxed it. r²SCAN in VASP at 420 eV (PAW, Γ point, dipole correction) then relaxed it for up to 12 steps, towards 0.12 eV/Å. Atoms tagged 0 stayed where the potentials put them, and those tagged 2 moved as one body. A threshold shift is the vacuum step of a blank, which is the same stack with a layer of HfO₂, less this stack's. The learned potential is poor for open 4f shells, so it melted Y in place of Gd, and only the DFT relaxation tells the two apart. There Gd is trivalent, with its 4f electrons held in the core, so their levels are left out of the gap. Our DFT code has no PAW file of Eu, Gd or Yb with 4f in the core, so VASP calculated these cells. The undoped ones are our DFT code's.", "check_against_measurements": "This method missed its check: for six elements, differences between mean shifts were 0.32 V off, where 0.25 was allowed and predicting no change gives 0.44. That supports a large change's direction, and not its size. The other quantities are unchecked. No measured shift was compared for Cs. Measured with Gd alone, in other stacks: about −0.35 V from a cap of unknown dose, though +0.11 V without the gate's silicon overlayer (Caraveo-Frescas et al., Applied Physics Letters, 2012).", "limits": "There is no silicon channel, gate metal or fixed charge, and the layer was put at the interface by hand. The potentials have no explicit long-range electrostatics. PET-MAD's energies favour large dipoles more than r²SCAN's do, so it probably exaggerates differences between layers. The slab's free faces can set its gap. The melt's height is fixed by an assumed volume for each oxide, which the added thickness mostly repeats.", "note": "This is one small glass. Its step scatters from glass to glass by 0.6 to 1.2 V, depending on the layer, so only the mean of many is a prediction. A state's shares are of its weight inside VASP's PAW spheres, and another division would give other shares.", "zero_of_the_shifts": "The blank only adds HfO₂ to HfO₂, which should shift nothing, yet its vacuum step lies 0.26 ± 0.05 V from that of the stack with no layer, for an unknown cause. So the zero of these shifts is unsure by about that much, and those from the blank were mostly more negative than the measured ones.", "threshold_shift_of_all_cells_V": {"mean": -1.103, "standard_error": 0.09, "cells": 126, "mean_from_the_stack_with_no_layer": -0.842}, "r2SCAN": {"vacuum_step_hafnia_less_silica_eV": -0.919, "slab_gap_eV": 3.705, "highest_filled_state_shares": {"O": 0.96, "Si": 0.02, "Hf": 0.0, "Gd": 0.0, "Cs": 0.03}, "lowest_empty_state_shares": {"O": 0.13, "Si": 0.0, "Hf": 0.87, "Gd": 0.01, "Cs": 0.0}, "threshold_shift_V": -0.708, "largest_force_left_eV_per_angstrom": 0.135, "dopants": {"Cs": {"effective_coordination_number": 6.49, "oxygen_bond_angstrom": 3.118, "share_of_its_oxygens_on_Si": 0.71, "share_of_its_oxygens_on_Hf": 0.33}, "Gd": {"effective_coordination_number": 5.01, "oxygen_bond_angstrom": 2.28, "share_of_its_oxygens_on_Si": 0.4, "share_of_its_oxygens_on_Hf": 0.65}}, "Si_O_Si_bridges": 42, "oxygens_on_one_Si": 12, "O_O_bonds": 0}, "structure_from_the_learned_potentials": {"cell_angstrom": [10.5, 10.5, 30.0], "elements": "O O O Si O Si Si Si O O O O O O Si O Si Si O O O O O O Si O Si O O Si Si Si O Si O O O Si Si O O O O O O O O Si O O O Si O Si O O O O O O Si O Si O Si O Si O Si O Si O O O O O O O Hf O O O O O O Hf Hf Hf O Hf O Hf O O Hf O O O O O O O O O O Hf O O Hf O O O O Hf O Hf Hf O O O O Hf O Hf O O Hf O O O Hf Hf O O Hf Hf Hf Hf O Hf Hf O O Hf O Gd Cs O O O Cs Cs Cs O O O Gd Gd Gd O", "tags": "1010001111111110011110001100010101011111001110111010111000000010011100001121121121221222111112221212112112221122111122222121122111112122222122211111111111111111", "positions_angstrom": [[3.809, 8.285, 13.446], [4.009, 0.845, 5.793], [0.195, 4.385, 12.475], [4.506, 9.771, 5.908], [3.148, 3.468, 6.26], [2.521, 4.906, 6.857], [3.392, 4.814, 9.776], [9.109, 2.958, 9.292], [5.374, 10.026, 12.3], [1.769, 7.174, 12.224], [1.293, 1.892, 12.197], [1.836, 9.797, 12.424], [2.08, 5.542, 10.366], [7.436, 3.66, 15.375], [5.998, 0.287, 11.044], [4.399, 2.02, 8.153], [7.486, 9.611, 6.1], [3.968, 1.879, 9.744], [3.527, 1.196, 13.02], [2.949, 0.752, 10.39], [6.271, 8.463, 14.239], [7.993, 0.663, 5.958], [10.472, 0.589, 6.343], [8.596, 8.468, 5.685], [2.209, 8.416, 13.219], [5.745, 7.497, 11.709], [9.773, 7.464, 6.241], [3.448, 8.718, 5.197], [9.188, 4.302, 8.37], [2.424, 0.755, 11.95], [3.411, 1.947, 6.856], [7.814, 2.25, 11.816], [0.634, 7.739, 5.352], [0.112, 2.934, 11.837], [2.069, 1.305, 7.514], [6.401, 7.674, 18.98], [3.527, 7.785, 10.353], [5.345, 8.551, 12.951], [2.067, 7.132, 10.628], [7.896, 3.087, 10.394], [2.666, 6.396, 6.149], [0.243, 10.16, 8.738], [8.99, 8.644, 10.177], [3.287, 3.276, 10.163], [9.293, 2.184, 12.451], [9.349, 5.873, 6.168], [5.832, 9.798, 9.815], [4.748, 7.97, 18.71], [0.996, 7.946, 9.859], [8.902, 1.745, 8.236], [5.323, 1.686, 10.597], [9.834, 4.478, 6.882], [4.769, 5.466, 10.364], [6.653, 2.51, 14.576], [10.451, 2.904, 10.197], [1.863, 9.152, 7.037], [10.144, 7.732, 7.818], [6.03, 9.548, 5.327], [9.42, 3.087, 6.077], [0.948, 4.583, 7.031], [9.185, 1.55, 6.636], [3.348, 5.159, 8.214], [4.985, 7.076, 10.317], [7.209, 9.273, 7.662], [2.166, 7.961, 5.923], [7.504, 0.703, 11.42], [10.192, 8.672, 9.186], [6.8, 2.813, 12.925], [1.078, 0.036, 7.398], [4.611, 9.432, 7.506], [5.838, 8.989, 8.46], [5.655, 7.423, 8.849], [5.882, 2.538, 18.975], [8.334, 3.518, 19.746], [1.73, 4.364, 24.751], [8.35, 0.761, 20.4], [3.445, 4.277, 17.595], [4.169, 0.854, 24.801], [8.639, 0.254, 18.256], [8.55, 6.205, 20.214], [1.765, 2.617, 22.794], [8.766, 1.92, 17.415], [1.729, 0.864, 24.747], [6.982, 7.858, 24.752], [2.039, 2.23, 15.846], [5.607, 4.358, 23.278], [0.358, 4.36, 23.275], [8.275, 6.107, 24.375], [0.447, 4.355, 21.185], [9.856, 4.796, 19.465], [0.618, 0.974, 21.125], [4.442, 4.056, 19.273], [5.819, 4.252, 21.134], [4.172, 4.356, 24.802], [5.606, 0.856, 23.278], [9.42, 0.859, 24.803], [4.538, 9.39, 19.56], [1.767, 9.608, 22.793], [8.505, 8.819, 20.063], [9.422, 4.358, 24.801], [1.358, 7.964, 14.478], [0.696, 7.946, 21.112], [9.738, 2.611, 22.985], [6.623, 10.46, 18.584], [6.024, 5.17, 18.73], [8.273, 9.606, 24.377], [9.743, 9.612, 22.988], [4.49, 2.606, 22.988], [10.27, 9.67, 20.638], [4.654, 8.189, 17.139], [7.017, 6.109, 22.792], [9.741, 6.109, 22.982], [5.861, 7.796, 21.278], [1.64, 3.693, 17.088], [3.73, 6.916, 19.497], [3.294, 2.618, 14.364], [8.272, 2.608, 24.378], [4.492, 9.605, 22.985], [7.018, 9.603, 22.794], [6.981, 4.36, 24.748], [1.731, 7.857, 24.745], [7.115, 2.358, 20.713], [1.768, 6.105, 22.789], [2.057, 6.35, 20.559], [2.932, 4.482, 20.586], [4.492, 6.106, 22.985], [0.356, 0.862, 23.278], [10.466, 9.95, 18.738], [5.732, 0.809, 21.099], [0.699, 3.218, 18.849], [1.652, 2.711, 20.619], [4.717, 0.799, 18.808], [9.423, 7.857, 24.798], [3.292, 2.105, 19.569], [0.358, 7.858, 23.273], [5.61, 7.856, 23.278], [3.022, 6.106, 24.374], [3.022, 2.608, 24.376], [4.172, 7.856, 24.802], [6.651, 6.07, 20.531], [3.023, 9.605, 24.376], [7.015, 2.607, 22.795], [6.978, 0.857, 24.748], [6.644, 9.517, 20.514], [0.855, 6.137, 19.076], [6.147, 9.795, 16.098], [5.124, 5.851, 15.396], [0.838, 4.998, 15.983], [2.909, 4.434, 13.863], [8.242, 9.213, 16.939], [8.453, 6.067, 10.972], [1.92, 9.681, 16.678], [9.147, 9.617, 13.31], [8.931, 5.368, 17.724], [5.094, 2.84, 14.96], [6.948, 0.969, 14.936], [8.544, 7.463, 18.245], [7.536, 3.683, 17.497], [1.172, 5.598, 13.981], [4.498, 0.567, 16.954]]}, "structure_after_r2SCAN": {"cell_angstrom": [10.5, 10.5, 30.0], "elements": "O O O Si O Si Si Si O O O O O O Si O Si Si O O O O O O Si O Si O O Si Si Si O Si O O O Si Si O O O O O O O O Si O O O Si O Si O O O O O O Si O Si O Si O Si O Si O Si O O O O O O O Hf O O O O O O Hf Hf Hf O Hf O Hf O O Hf O O O O O O O O O O Hf O O Hf O O O O Hf O Hf Hf O O O O Hf O Hf O O Hf O O O Hf Hf O O Hf Hf Hf Hf O Hf Hf O O Hf O Gd Cs O O O Cs Cs Cs O O O Gd Gd Gd O", "tags": "1010001111111110011110001100010101011111001110111010111000000010011100001121121121221222111112221212112112221122111122222121122111112122222122211111111111111111", "positions_angstrom": [[3.919, 8.351, 13.512], [4.009, 0.845, 5.793], [0.282, 4.383, 12.514], [4.506, 9.771, 5.908], [3.148, 3.468, 6.26], [2.521, 4.906, 6.857], [3.389, 4.848, 9.787], [9.156, 2.96, 9.284], [5.404, 10.082, 12.268], [1.892, 7.226, 12.252], [1.372, 1.914, 12.187], [1.964, 9.844, 12.443], [2.075, 5.59, 10.357], [7.695, 3.875, 15.305], [6.042, 0.331, 11.013], [4.399, 2.02, 8.153], [7.486, 9.611, 6.1], [4.003, 1.916, 9.745], [3.652, 1.286, 12.977], [3.004, 0.774, 10.383], [6.451, 8.588, 14.189], [7.993, 0.663, 5.958], [10.472, 0.589, 6.343], [8.596, 8.468, 5.685], [2.318, 8.468, 13.252], [5.75, 7.556, 11.706], [9.773, 7.464, 6.241], [3.448, 8.718, 5.197], [9.188, 4.302, 8.37], [2.52, 0.803, 11.954], [3.411, 1.947, 6.856], [7.896, 2.278, 11.796], [0.634, 7.739, 5.352], [0.195, 2.953, 11.821], [2.069, 1.305, 7.514], [7.012, 7.955, 18.984], [3.524, 7.829, 10.304], [5.44, 8.631, 12.96], [2.072, 7.179, 10.637], [7.953, 3.112, 10.381], [2.666, 6.396, 6.149], [0.243, 10.16, 8.738], [8.927, 8.667, 10.136], [3.309, 3.307, 10.169], [9.383, 2.171, 12.405], [9.349, 5.873, 6.168], [5.846, 9.834, 9.794], [5.335, 8.205, 18.759], [0.931, 7.968, 9.942], [8.902, 1.745, 8.236], [5.373, 1.737, 10.578], [9.834, 4.478, 6.882], [4.755, 5.504, 10.392], [6.901, 2.696, 14.552], [10.512, 2.934, 10.178], [1.863, 9.152, 7.037], [10.144, 7.732, 7.818], [6.03, 9.548, 5.327], [9.42, 3.087, 6.077], [0.948, 4.583, 7.031], [9.185, 1.55, 6.636], [3.348, 5.159, 8.214], [4.982, 7.112, 10.325], [7.209, 9.273, 7.662], [2.166, 7.961, 5.923], [7.544, 0.74, 11.413], [10.162, 8.681, 9.185], [6.945, 2.952, 12.89], [1.078, 0.036, 7.398], [4.611, 9.432, 7.506], [5.838, 8.989, 8.46], [5.655, 7.423, 8.849], [6.445, 2.806, 18.985], [8.921, 3.779, 19.714], [2.357, 4.657, 24.721], [8.938, 1.04, 20.333], [4.016, 4.438, 17.617], [4.796, 1.148, 24.771], [9.169, 0.555, 18.195], [9.145, 6.44, 20.184], [2.392, 2.91, 22.764], [9.299, 2.206, 17.333], [2.356, 1.157, 24.717], [7.608, 8.151, 24.722], [2.475, 2.352, 15.848], [6.233, 4.651, 23.248], [0.985, 4.653, 23.246], [8.902, 6.4, 24.346], [1.05, 4.685, 21.145], [10.431, 5.051, 19.413], [1.208, 1.256, 21.092], [5.024, 4.32, 19.295], [6.43, 4.534, 21.115], [4.798, 4.65, 24.772], [6.233, 1.149, 23.249], [10.046, 1.153, 24.773], [5.131, 9.647, 19.575], [2.394, 9.901, 22.763], [9.088, 9.054, 20.187], [10.049, 4.652, 24.771], [1.453, 8.049, 14.513], [1.294, 8.245, 21.09], [10.365, 2.904, 22.956], [7.196, 10.736, 18.588], [6.556, 5.458, 18.725], [8.9, 9.9, 24.347], [10.37, 9.905, 22.958], [5.117, 2.9, 22.958], [10.845, 9.957, 20.619], [5.168, 8.37, 17.185], [7.643, 6.402, 22.762], [10.368, 6.402, 22.952], [6.474, 8.076, 21.269], [2.227, 3.81, 17.126], [4.312, 7.166, 19.565], [3.559, 2.752, 14.264], [8.899, 2.902, 24.348], [5.118, 9.899, 22.955], [7.644, 9.896, 22.764], [7.608, 4.654, 24.718], [2.358, 8.15, 24.715], [7.702, 2.646, 20.689], [2.394, 6.398, 22.759], [2.59, 6.598, 20.554], [3.506, 4.747, 20.57], [5.118, 6.399, 22.955], [0.982, 1.155, 23.248], [10.935, 10.088, 18.679], [6.347, 1.094, 21.084], [1.263, 3.454, 18.865], [2.245, 2.995, 20.621], [5.288, 1.053, 18.857], [10.05, 8.15, 24.768], [3.858, 2.346, 19.607], [0.985, 8.151, 23.243], [6.236, 8.149, 23.248], [3.649, 6.399, 24.344], [3.648, 2.901, 24.347], [4.798, 8.149, 24.772], [7.254, 6.363, 20.498], [3.65, 9.898, 24.346], [7.642, 2.9, 22.765], [7.605, 1.15, 24.718], [7.251, 9.786, 20.512], [1.375, 6.457, 19.058], [6.602, 9.951, 16.119], [5.316, 6.009, 15.392], [1.369, 5.121, 16.093], [3.1, 4.531, 13.713], [8.756, 9.498, 16.907], [8.448, 6.086, 11.056], [2.489, 9.779, 16.633], [9.336, 9.708, 13.248], [9.482, 5.652, 17.691], [5.333, 2.986, 14.904], [7.278, 1.168, 14.894], [9.333, 7.806, 18.269], [8.041, 3.991, 17.438], [1.324, 5.637, 14.013], [5.009, 0.774, 17.026]]}, "run_times": ["melt and quench of 2 cells with the learned potential PET-MAD, 64 runs (160 atoms): 2,176 to 5,678 s each on 4 vCPUs (AMD EPYC, Intel Xeon).", "r²SCAN relaxation in VASP, 126 runs (160 atoms): 1,190 to 7,216 s each on 16 vCPUs (AMD EPYC, Intel Xeon).", "HSE06 single point in VASP, 4 runs (160 atoms): 1,273 to 1,780 s each on 16 vCPUs (AMD EPYC, Intel Xeon)."]}